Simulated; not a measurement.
{"title": "The residual resistivity of Ni2Si (δ phase) with vacancies on sites of Si, 6.2 for each 100 of all its sites, which is 19% of its Si sites", "composition, at.%": {"Si": 28.9, "Ni": 71.1}, "the perfect crystal": "Ni2Si (δ phase), Pnma (62)", "series": ["The residual resistivity of Ni2Si (δ phase) with vacancies on sites of Si", "The residual resistivity of Ni2Si (δ phase) with defects, about 6 for each 100 of all the crystal's sites", "The residual resistivity of silicides with vacancies on sites of Si, about 6 for each 100 of all the crystal's sites"], "method": "The Kubo–Greenwood formula, summed by our own script on the levels and velocities of plane-wave PAW DFT in VASP 6.6.1, in r²SCAN, PBEsol and LDA, all on structures that PBEsol relaxed at 400 eV on 2×2×2 k-points. Each method has one self-consistent run on each cell, on 8 other inequivalent k-points, at 400 eV, with a Gaussian smearing of 0.1 eV and the PBE PAW datasets Si and Ni. These cells have no spin, since PBEsol, begun with parallel moments, had kept none over 0.15 μB by the end of its relaxation, though its iterations can lose weak ones. A periodic cell conducts perfectly by itself, so each one's conductivity, as a mean over directions, was summed with an added scattering rate η of 0.1 to 0.5 eV (a Lorentzian's half width), and fitted to 1/(ρ + aη) + cη. The result is the cells' mean ρ, and the extrapolation is our own. The atoms are at rest, so it leaves out phonons, as well as grain boundaries, surfaces, spin–orbit coupling and localisation beyond the cell.", "structures found by": "Three supercells of different shapes each had 64 Si and 128 Ni sites. In each, 12 random Si atoms were taken out. Each cell was shaken and relaxed on the learned potential PET-MAD, and PBEsol then relaxed its atoms and its cell. The disorder is frozen in, and wasn't annealed. We didn't calculate whether the crystal would hold so much, or would hold it in this form, so a real film may instead have other defects, clusters or a second phase.", "our tests": "We compared about 680 of our results with about 3 defects for each 100 sites, in PBEsol, with the dilute limit by another method and program, which they needn't match exactly. In hosts with ample carriers, about 530 defects with no spin gave a median of 0.99 times that limit, with four fifths between 0.78 and 1.22 times, and all between 0.3 and 2.5. Another 70 weak scatterers, whose limit is under 5 µΩ·cm, gave 0.8 to 2.3 times, and 34 that were run with spin 0.2 to 1.9. In semimetals and other hosts with few carriers, 46 gave 0.1 to 3.3 times. That leaves out the cases that we call unresolved and ten whose guests lay in another place, and no larger amount was compared. The functionals share these errors, so their spread is no bound on them.", "lab check": "This method narrowly passed its lab check on crystals. r²SCAN (or PBEsol, for three with moments) was off by a factor of 1.32 on average, where our limit for passing is 1.35, against the measured residual resistivities of 21 crystals with 2 to 26% of vacancies or solutes. It gave 0.6 to 1.3 times the measured value, but 3.5 times for one nitride whose perfect crystal is unstable. It put in the right order all ten pairs that differ only in amount, and whose measured values differ by over 20%. None had interstitials or exchanged atoms, and none was of NiAl, TiN, Ru, Mo, Rh or Ir.", "results": {"r²SCAN": {"the residual resistivity, in µΩ·cm": 101, "the same from each cell alone, µΩ·cm": [93.3, 98.6, 110], "the same from η of 0.2 to 0.6 eV, µΩ·cm": 107, "the same for the perfect crystal, which should give zero, µΩ·cm": 4.4, "states at the Fermi level, per eV and atom": 0.49, "the perfect crystal's states there": 0.46}, "PBEsol": {"the residual resistivity, in µΩ·cm": 98.5, "the same from each cell alone, µΩ·cm": [91.9, 96.5, 107], "the same from η of 0.2 to 0.6 eV, µΩ·cm": 105, "the same for the perfect crystal, which should give zero, µΩ·cm": 4.8, "states at the Fermi level, per eV and atom": 0.51, "the perfect crystal's states there": 0.49}, "LDA": {"the residual resistivity, in µΩ·cm": 96.3, "the same from each cell alone, µΩ·cm": [89.7, 94.4, 105], "the same from η of 0.2 to 0.6 eV, µΩ·cm": 103, "the same for the perfect crystal, which should give zero, µΩ·cm": 4.8, "states at the Fermi level, per eV and atom": 0.51, "the perfect crystal's states there": 0.49}}, "the methods' range, as % of their mean": 5, "the resistivity over the number of defects for each 100 of all the sites, µΩ·cm": {"r²SCAN": 16, "PBEsol": 16, "LDA": 15}, "each element's rough share of the states at the Fermi level within the atoms' spheres, in r²SCAN, %": {"Si": 5, "Ni": 95}, "the relaxed cells, in PBEsol": {"density, g/cm³": 7.62, "the perfect crystal's density, g/cm³": 7.61, "swelling over the perfect crystal with as many sites, % by volume (unsure by 0.5 points or more)": -3.7, "the largest principal strain of any cell against the perfect crystal, at equal volumes, % (unsure by up to 2 points)": 0.9, "rms move of the atoms from their sites, Å": 0.1, "shortest and typical distance from an atom of the first element to the nearest of the second, Å": {"Si–Si": [2.92, 3.06], "Si–Ni": [2.22, 2.27], "Ni–Ni": [2.32, 2.47]}}, "the first cell": {"vectors, Å": [[-9.665, -3.632, -6.876], [-9.747, 3.626, 6.994], [0.046, 10.889, -6.937]], "atoms, Å": [["Si", -10.87, 0.97, 0.82], ["Si", -3.86, 9.98, -7.68], ["Si", -11.23, 2.7, 4.25], ["Si", -3.85, 2.73, -0.73], ["Si", -13.11, 4.51, 2.73], ["Si", -1.47, 2.74, -2.73], ["Si", -10.67, 8.18, -6.03], ["Si", -13.03, 8.19, -4.08], ["Si", -11.19, 9.95, -2.64], ["Si", -15.52, 4.49, 0.78], ["Si", -8.76, 2.77, -0.64], ["Si", -8.33, 0.92, -4.25], ["Si", -6.19, 2.74, -2.66], ["Si", -8.59, 13.63, -0.74], ["Si", -8.2, 11.84, -4.2], ["Si", -5.75, 4.53, -6.18], ["Si", -8.27, 4.54, -4.18], ["Si", -6.32, 6.31, -2.68], ["Si", -5.9, 4.53, 0.81], ["Si", -8.67, -0.87, -7.6], ["Si", -8.34, 4.52, 2.73], ["Si", -15.88, 2.69, -2.56], ["Si", -5.75, 8.17, -6.2], ["Si", -8.73, 9.94, -0.71], ["Si", -8.28, 8.13, -4.15], ["Si", -6.29, 10.03, -2.7], ["Si", -15.57, 4.5, -6.08], ["Si", -8.32, 8.13, 2.73], ["Si", -15.98, 6.33, -2.57], ["Si", -15.49, 8.23, -6.12], ["Si", -8.66, 6.3, -7.63], ["Si", -17.95, 8.14, -4.12], ["Si", -6.11, 6.38, -9.64], ["Si", -10.62, -2.69, -6.13], ["Si", -13.63, 10.06, -7.54], ["Si", -3.53, 11.83, -4.23], ["Si", -11.18, -0.89, -2.64], ["Si", -10.76, 8.11, 0.77], ["Si", -3.79, 6.31, -0.74], ["Si", -11.05, 2.68, -9.54], ["Si", -13.09, 0.88, -4.12], ["Si", -11.16, 2.78, -2.58], ["Si", -1.04, 8.12, -6.16], ["Si", -13.51, 6.35, -7.63], ["Si", -3.41, 8.13, -4.27], ["Si", -11.05, 6.34, -9.54], ["Si", -10.59, 4.46, -6.11], ["Si", -13.43, 6.33, -0.65], ["Si", -13.03, 4.55, -4.1], ["Si", -8.6, 10.01, -7.65], ["Si", -8.13, 8.19, -11.15], ["Si", -6.22, -0.94, -2.68], ["Ni", -9.92, 11.78, -1.37], ["Ni", -14.39, 2.7, 1.58], ["Ni", -12.33, 11.81, -1.91], ["Ni", -11.99, 2.62, 2.06], ["Ni", -10.47, 11.78, -3.85], ["Ni", -3.98, -0.99, -3.06], ["Ni", -13.12, 0.99, 0.62], ["Ni", -1.57, 9.99, -7.37], ["Ni", -9.97, 4.54, 5.49], ["Ni", -4.61, 2.68, -5.48], ["Ni", -2.65, 0.91, -1.99], ["Ni", -11.97, 6.41, 1.99], ["Ni", -10.65, 4.54, 2.98], ["Ni", -3.94, 2.77, -3.08], ["Ni", -12.9, 4.45, 0.5], ["Ni", -1.55, 2.8, -0.42], ["Ni", -9.89, 8.12, -1.4], ["Ni", -14.3, 9.99, -5.28], ["Ni", -12.28, 8.03, -1.86], ["Ni", -11.89, 10.03, -4.87], ["Ni", -10.53, 8.07, -3.76], ["Ni", -13.59, 10.03, -2.88], ["Ni", -12.93, 8.19, -6.41], ["Ni", -11.45, 9.94, -0.4], ["Ni", -5.05, 0.92, -1.47], ["Ni", -9.47, 2.64, -5.39], ["Ni", -7.48, 0.91, -1.99], ["Ni", -7.02, 2.73, -4.89], ["Ni", -5.62, 0.91, -3.89], ["Ni", -8.91, 2.72, -2.97], ["Ni", -8.06, 1.01, -6.51], ["Ni", -6.43, 2.65, -0.37], ["Ni", -14.73, 8.16, -8.36], ["Ni", -9.55, 2.76, 1.51], ["Ni", -7.47, 11.87, -1.95], ["Ni", -7.1, 2.78, 2.0], ["Ni", -5.78, 11.89, -3.92], ["Ni", -8.97, 2.74, 3.95], ["Ni", -7.98, 0.94, 0.5], ["Ni", -15.99, 10.1, -7.3], ["Ni", -5.06, 4.54, -1.42], ["Ni", -9.44, 6.33, -5.37], ["Ni", -7.47, 4.46, -1.93], ["Ni", -7.02, 6.32, -4.93], ["Ni", -5.52, 4.54, -3.92], ["Ni", -8.84, 6.33, -2.83], ["Ni", -8.08, 4.44, -6.47], ["Ni", -6.57, 6.34, -0.44], ["Ni", -14.73, 1.03, -1.35], ["Ni", -9.54, 6.3, 1.55], ["Ni", -17.17, 0.87, -1.91], ["Ni", -7.06, 6.33, 2.07], ["Ni", -15.36, 0.84, -3.77], ["Ni", -8.94, 6.33, 3.97], ["Ni", -8.17, 4.65, 0.46], ["Ni", -16.15, 2.63, -0.3], ["Ni", -5.06, 8.13, -1.41], ["Ni", -9.46, 10.05, -5.46], ["Ni", -7.47, 8.21, -1.95], ["Ni", -7.05, 9.94, -4.91], ["Ni", -5.67, 8.16, -3.88], ["Ni", -8.89, 9.99, -2.98], ["Ni", -8.05, 8.16, -6.43], ["Ni", -6.45, 9.99, -0.41], ["Ni", -14.7, 4.49, -1.36], ["Ni", -9.5, 9.95, 1.52], ["Ni", -17.16, 4.46, -1.9], ["Ni", -16.73, 6.31, -4.83], ["Ni", -15.3, 4.51, -3.8], ["Ni", -8.74, 2.7, -9.84], ["Ni", -8.18, 8.06, 0.45], ["Ni", -6.5, 2.72, -7.36], ["Ni", -14.72, 8.18, -1.4], ["Ni", -9.41, 6.34, -12.39], ["Ni", -7.41, 4.59, -8.9], ["Ni", -16.73, 9.94, -4.87], ["Ni", -15.33, 8.15, -3.82], ["Ni", -8.81, 6.36, -9.93], ["Ni", -17.76, 8.14, -6.4], ["Ni", -6.4, 6.35, -7.37], ["Ni", -9.88, 8.17, -8.3], ["Ni", -4.67, 2.7, 1.51], ["Ni", -12.3, 8.15, -8.89], ["Ni", -11.9, -0.95, -4.86], ["Ni", -10.42, 8.17, -10.78], ["Ni", -13.83, -0.89, -2.88], ["Ni", -3.23, 0.91, 0.45], ["Ni", -11.31, 9.98, -7.3], ["Ni", -9.83, 0.95, -8.36], ["Ni", -4.6, 6.37, -5.43], ["Ni", -2.64, 4.53, -1.95], ["Ni", -2.2, 6.29, -4.93], ["Ni", -10.55, 8.16, 3.07], ["Ni", -4.01, 6.3, -3.03], ["Ni", -13.06, 8.23, 0.55], ["Ni", -11.2, 2.6, -7.26], ["Ni", -9.92, 0.92, -1.36], ["Ni", -14.29, 2.69, -5.38], ["Ni", -12.35, 0.91, -1.8], ["Ni", -11.88, 2.75, -4.87], ["Ni", -10.6, 0.93, -3.86], ["Ni", -13.61, 2.73, -2.86], ["Ni", -12.79, 0.89, -6.36], ["Ni", -11.35, 2.84, -0.35], ["Ni", -9.84, 4.45, -8.33], ["Ni", -4.63, 10.03, -5.44], ["Ni", -12.3, 4.52, -8.88], ["Ni", -2.18, 9.99, -4.9], ["Ni", -10.46, 4.51, -10.76], ["Ni", -4.03, 9.96, -3.03], ["Ni", -3.28, 8.1, -6.56], ["Ni", -11.24, 6.33, -7.27], ["Ni", -9.87, 4.57, -1.45], ["Ni", -14.31, 6.35, -5.4], ["Ni", -12.27, 4.66, -1.91], ["Ni", -11.89, 6.36, -4.86], ["Ni", -10.52, 4.63, -3.8], ["Ni", -13.73, 6.36, -2.93], ["Ni", -12.9, 4.52, -6.41], ["Ni", -11.16, 6.22, -0.39], ["Ni", -5.01, 8.14, -8.46], ["Ni", -9.49, -0.82, -5.43], ["Ni", -7.45, 8.17, -8.88], ["Ni", -7.05, -0.84, -4.92], ["Ni", -15.33, 11.8, -3.97], ["Ni", -8.9, -0.9, -2.98], ["Ni", -17.72, 0.91, 0.56], ["Ni", -6.34, 10.06, -7.31]]}, "run_times": ["relaxations with the learned potential PET-MAD, and not DFT, 4 runs (180 to 192 atoms): 51 to 111 s each on 4 vCPUs (AMD EPYC).", "PBEsol test for moments, in VASP, 4 runs (180 to 192 atoms): 1,002 to 2,119 s each on 32 vCPUs (AMD EPYC, Intel Xeon).", "PBEsol relaxation, in VASP, 4 runs (180 to 192 atoms): 1,837 to 2,246 s each on 32 vCPUs (AMD EPYC, Intel Xeon).", "r²SCAN single point with optical matrix elements, in VASP, 6 runs (180 to 192 atoms): 2,034 to 5,163 s each on 32 vCPUs (AMD EPYC, Intel Xeon).", "PBEsol single point with optical matrix elements, in VASP, 6 runs (180 to 192 atoms): 1,201 to 3,174 s each on 32 vCPUs (AMD EPYC).", "LDA single point with optical matrix elements, in VASP, 6 runs (180 to 192 atoms): 1,180 to 2,318 s each on 32 vCPUs (AMD EPYC, Intel Xeon)."]}